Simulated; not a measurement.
{"formula": "UB2", "space_group": "P6/mmm", "property": "optical response and colour of a metal", "method": {"name": "r²SCAN", "program": "dft", "known_error": "In our tests on 21 metals, its reflectance near 633 nm missed the measured one by 4 percentage points in the median, but by 19 to 28 in copper, TiN and AuAl₂, and in an earlier test by 38 in VN."}, "notes": ["The spectrum is that of independent particles, without local fields or spin–orbit coupling. The free electrons' damping isn't calculated, but taken as 0.1 eV. The transitions between bands are smeared by 0.1 eV, and their lifetimes, which would smooth peaks and dips, are left out.", "A reflectance is a flat surface's at normal incidence, and the colour is that of its mirror reflection in daylight. They and ε are means over polarisations. The film is free-standing and has that mean ε, and the sunlight is AM1.5G. The sphere is far smaller than the wavelength, and a value for a range is a mean over photon energy.", "These are the figures of the magnetic order that is given, and can change much with that order. The plasma energy and colour can be far off if the moments are false. Correlation, which makes the electrons of a narrow f band heavier, is left out, so the real plasma energies are probably lower. r²SCAN misplaces the f levels of uranium, so the transitions from or to them are unreliable.", "The lowest plasmon is taken as the first energy at which ε₁ rises through zero with an ε₂ under 2, or under 5 if that zero is sharp. The strongest peak of energy loss can lie far higher. Over 8 eV ε₁ often grazes zero, so the plasmon can be many eV wide, and another zero could have counted. Its energy hasn't been tested against measurement.", "The remaining notes are on the crystal's structure and ground state.", "A partly filled 5f shell has several states in r²SCAN, and a calculation can end in one that is up to 0.1 eV per atom above the lowest, with another gap and another ranking of the magnetic orders. In our tests, r²SCAN's volumes for metals with moments on uranium ran from 4% too small to 7% too large.", "DFT can miss strong correlation in the 5f bands of uranium, so the real states at the Fermi level may be quite different.", "r²SCAN can give a metal moments that are too large, or that the real one lacks, and can choose the wrong order."], "caution": "The crystal's structure or ground state is in some doubt; see the notes after the results.", "structure": {"cell": {"a": 3.086, "c": 4.054}, "sites": [["U", "1a", 0, 0, 0], ["B", "2d", "1/3", "2/3", 0.5]], "relaxed_in": "r²SCAN", "starting_structure": "a measured one from the Crystallography Open Database"}, "values": {"unscreened_plasma_energy_of_free_electrons_eV": 4.79, "least_unscreened_plasma_energy_over_polarisations_eV": 4.42, "polarisation_of_plasmon_and_onset": "across c", "lowest_plasmon_eV": 18.67, "interband_onset_eV": null, "reflectance_percent": {"450 nm": 57, "550 nm": 63, "633 nm": 64, "650 nm": 63}, "permittivity_at_633_nm": {"ε1": -3.6, "ε2": 40}, "interband_ε2": {"0.5 eV": 47, "0.75 eV": 40, "1 eV": 45, "1.25 eV": 42, "1.5 eV": 38, "2 eV": 38, "3 eV": 15, "5 eV": 11}, "plasmonic_quality_−ε1/ε2_at_633_nm": 0.09, "colour_CIELAB": {"L*": 83, "a*": -2, "b*": 5, "C*": 6}, "sunlight_absorbed_by_an_opaque_piece_percent": 38, "daylight_through_a_10_nm_film_percent": 14, "width_of_hyperbolic_range_eV": 0.0, "absorption_of_a_small_sphere_in_water_um2_per_um3": {"400 to 700 nm": 12, "700 to 1350 nm": 3.7}, "mean_interband_ε2_from_800_to_2500_nm": 42}, "ground_state": {"method": "r²SCAN", "program": "dft", "energy_above_hull_meV_per_atom": 0, "magnetic_order": "ferromagnetic", "kind_of_order_is_decided_in_this_method": false}, "notes_on_the_results": {"notes": ["The free electrons' plasma energy is 4.79 eV (5.0 across c and 4.4 along c). The plasmon is given for light polarised across c, where the crystal conducts best. That polarisation's ε₁ first rises through zero at 0.72 eV, but with an ε₂ of 49 that is too damped to count as a plasmon. The lowest zero that is sharp, or has little loss, is the plasmon at 18.67 eV.", "Up to 8 eV, the mean ε₂ of the transitions between bands has a local peak of 10 at 7.4 eV. For light polarised across c, the ε₂ of the transitions between bands is already over 1 at 0.3 eV, the lowest energy that is looked at, so no onset is given. A clear window, in which it stays under 1 just above the plasmon, is looked for only where the plasmon lies under 5 eV.", "At 633 nm, by axis, ε is −5.8 + 51i across c and 0.82 + 19i along c. Depending on the polarisation, it reflects 69% across c and 52% along c, a contrast of 17 points.", "The absorption of a small sphere of it in water has no strong, clear peak between 0.5 and 5 eV, but rises to 45 μm² per μm³ by 5 eV. The sphere's plasmon needs ε₁ near −3.5 and a small ε₂.", "From 1.91 eV to 7.58 eV, ε₁ is negative for one polarisation and positive for another, and that is the widest of several such stretches. But to count as hyperbolic it has to be larger in size than ε₂ in both, and no such range is 0.05 eV wide. Within that stretch it comes nearest at 6.68 eV, where ε is −2.2 + 7.4i across c and 7.5 + 5.3i along c.", "The remaining notes are on the crystal's structure and ground state.", "The ground state's moments on uranium are the spins alone, without the orbital moments that spin–orbit coupling brings. The real moments on uranium, and their order, may be quite different, and in many such metals they vanish.", "The magnetic order is undecided, since the lowest states are too close to rank with confidence.", "Spin–orbit coupling takes the ground state's density of states at the Fermi level from 0.66 to 0.96 per eV per atom. So large a change may come from a sharp peak, and is then unreliable."]}, "run_times": {"this_property": ["r²SCAN single point with independent-particle optics (3 atoms, 7,744 k-points, 24 empty bands, spin-polarised): 5.0 min on 4 vCPUs (AMD EPYC)."]}}